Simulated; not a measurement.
{"film": "densified amorphous SiO₂", "gas": "HCl", "method": "Plane-wave PAW DFT in VASP 6.6.1, at Γ, in fixed periodic cells with one neutral molecule or atom of the gas. The learned potential PET-MAD-S 1.6, with D3, proposed the sites and paths, and chose the optimiser's steps. Any structure here was then relaxed on r²SCAN+rVV10's own forces, with a cutoff of 400 eV and VASP's standard PAW datasets for most non-metals. Those settings also gave the vibrations, and leave multiple bonds such as N₂'s about 1% too long. Energies are single points at those structures, with more accurate datasets and a cutoff of 600 eV, in r²SCAN+rVV10, rev-vdW-DF2, PBE0-D3(BJ) and r²SCAN. The last lacks long-range dispersion, and any of them may prefer another site or path than the first's. Spin is assumed to be absent. Energies have no zero-point or thermal term, unless they say so.", "cells": "The film is modelled by 5 periodic cells, with no surface, which were chosen from 12 for a low energy and a wide gap. Each was built from chosen groups, with no dangling bond, by Wooten, Winer and Weaire's bond switching on our own rough springs, at a chosen 2.7 g/cm³, so its chemistry is assumed, and a deposited film has more defects. The learned potential PET-MAD-S 1.6 then relaxed each, with or without a brief anneal, and kept whichever of 40 or more local disturbances lowered it, and r²SCAN+rVV10 relaxed it to zero stress. This case tried 5 of them, with their atoms relaxed again in VASP.", "check_against_measurements": "This case has no verdict of its own. r²SCAN+rVV10's medians, with zero-point energy, were compared with measurements by marks that were set beforehand. Plain, melt-quenched amorphous SiO₂ passes, against silica glass. For He, Ne, H₂, O₂, Ar and N₂ the barriers to diffusion are off by 0.11 eV (14%) on average, and the permeabilities, at 200 to 1,000 °C, by a factor of 5. With Kr too, the permeabilities' activation energies are off by 0.16 eV (19%). Ar's barriers are too high, and O₂'s and N₂'s too low. SiO₂ of ordinary density that was built by bond switching is too open: its permeabilities are about 30 times too high, and their activation energies just miss their mark of 25%. A looser set of four barriers to diffusion, whose real films may differ from these cells, is off by 44%, and misses its mark of 35%. He's in amorphous ZrSiO₄ is within 1%, and water's is too low by under 10% in SiO₂ and by about a quarter in porous SiCOH, but H₂'s in hydrogenated carbon is six times too high. Against membranes that probably have pores or defects, with no mark, the activation energies of He and H₂ in SiC:H are six to eight times too high, and in the most methylated SiCOH, He's is about 20% too high and CO₂'s a third of the measured one. So a deposited film may pass a gas far more easily than these cells do.", "known_errors": "These are of the barrier to permeation in r²SCAN+rVV10, with percentages of the values' mean size. A case's cells scatter by 0.42 eV (37%) on average, as a standard deviation, so a median of five is itself rough. In cells of 22 films, nearly all of light elements, eight k-points or single points in a second code (our DFT code) each moved it by under 0.01 eV (under 1%) on average. Relaxing at the final settings moved it by 0.02 eV (1%), mostly through one cell that fell by a fifth. In the learned potential, eight copies of the cell with one molecule lowered it by 0.04 eV (3%) on average, and by up to 0.12 eV, in the 20 that converged. A harder search from another seed gave the same value, to 0.03 eV, in 24 of 28 cells, a lower one in two, a higher one in one, and no path in one. ", "film_alone": {"atoms_in_a_cell": {"Si": 40, "O": 80}, "density_g_per_cm3": 2.55, "median_gap_at_Γ_eV": {"r²SCAN+rVV10": 6.13, "rev-vdW-DF2": 5.42, "PBE0-D3(BJ)": 8.2, "r²SCAN": 6.24}}, "definitions": "A cell's path is the lowest that was found on which the gas can go on without end, in any one direction, through the periodic film. A window is a narrow place between two voids, and a top is a maximum of the energy along a path. The barrier to permeation is the highest top's energy minus the free gas's, and is negative where the whole path lies below that. The barrier to diffusion is that top's energy minus the cell's lowest site's, for a gas that has come to equilibrium among the sites. The gas has to stay whole, with no new covalent bond, though it may bind to a metal's ion, and H₂O, NH₃, HF and H₂ to any cation. Nothing here includes pinholes, cracks, grain boundaries, pores wider than a cell or transport after a reaction, any of which can carry far more in a real film. The potential searched the windows, dropping any hop in which the gas reacts, and it alone shows that a path joins up. DFT converged those of its tops that could be the highest, and their rivals, and then relaxed to both sides of the highest. A ring is a loop of the film's bonds at that top. The gas is followed in straight lines from the top to the minima on both sides, and may cross the smallest ring well before or after the top, which counts only if that ring is still whole. A larger ring is also named if one was found around the gas at the top. A top's lowest vibration is taken for the one along the path, and is left out. The gas's vibrations are harmonic, with the film held. One whose force constant is negative or under 0.05 eV/Å² is listed as soft, and is raised to that wherever it's used. The film's strain energy is that of its atoms as they stand, with the gas taken away, minus the relaxed film's. Two of the film's atoms count as bonded up to 0.33 Å beyond their covalent radii's sum, but not a metal to a metal, Si or Ge, nor two cations that only share an edge. A bond is listed as broken or made only if their distance also changes by more than 0.5 Å.", "cells_with_a_value": 5, "doubts": ["Some of these results are doubtful; see the notes after them."], "median_barrier_to_permeation_eV": {"r²SCAN+rVV10": 2.24, "rev-vdW-DF2": 2.31, "PBE0-D3(BJ)": 2.23, "r²SCAN": 2.56}, "methods_with_dispersion_agree_on_that": {"on_the_sign": true, "spread_eV": 0.08, "as_a_percent_of_r²SCAN+rVV10's": 4}, "median_barrier_to_diffusion_eV": {"r²SCAN+rVV10": 2.25, "rev-vdW-DF2": 2.34, "PBE0-D3(BJ)": 2.21, "r²SCAN": 2.27}, "r²SCAN+rVV10's_medians_with_the_gas's_zero-point_energy_eV": {"permeation": 2.32, "diffusion": 2.28}, "rough_permeability": {"about": "By transition-state theory at each cell's highest top alone: (kT/h) × (q_top/q_gas) × exp(−E/kT) × L²/(3V) ÷ RT. E is the barrier to permeation with no zero-point energy, L the path's repeat and V the cell's volume. q_top is the partition function of the gas's vibrations there, less the lowest, and q_gas the free ideal gas's in a unit volume, both from the bottoms of their wells. Every method takes r²SCAN+rVV10's vibrations. For a dilute gas, the flux through a film is this times the difference in pressure, divided by the thickness. It leaves out other paths and tops, tunnelling, the film's own motion and any change in the film on heating. It's therefore uncertain by a power of ten at best, and by many where the barrier is high, the film is cold or the cells differ.", "median_log10_of_mol_per_m_s_Pa": {"25 °C": {"r²SCAN+rVV10": -54.6, "rev-vdW-DF2": -56.0, "PBE0-D3(BJ)": -54.6, "r²SCAN": -60.2}, "200 °C": {"r²SCAN+rVV10": -40.4, "rev-vdW-DF2": -41.2, "PBE0-D3(BJ)": -40.4, "r²SCAN": -43.9}, "400 °C": {"r²SCAN+rVV10": -33.1, "rev-vdW-DF2": -33.7, "PBE0-D3(BJ)": -33.1, "r²SCAN": -35.6}, "900 °C": {"r²SCAN+rVV10": -25.7, "rev-vdW-DF2": -26.0, "PBE0-D3(BJ)": -25.7, "r²SCAN": -27.1}}, "r²SCAN+rVV10's_in_each_cell": {"25 °C": [-68.8, -44.6, -54.6, -50.2, -59.3], "200 °C": [-48.9, -33.9, -40.4, -37.5, -43.2], "400 °C": [-38.8, -28.4, -33.1, -31.1, -35.1], "900 °C": [-28.5, -22.7, -25.7, -24.4, -26.8]}}, "by_cell": {"cell 1": {"search": "The potential tried 74 windows and relaxed 49 hops among 72 sites, in 36,089 force calls. The path repeats after 16.7 Å. DFT was run at 3 of its 6 tops, and at 6 of rival paths.", "highest_top": {"energy_above_the_free_gas_eV": {"r²SCAN+rVV10": 3.11, "rev-vdW-DF2": 3.02, "PBE0-D3(BJ)": 3.13, "r²SCAN": 3.45}, "r²SCAN+rVV10": {"it_is": "a converged saddle", "zero-point_energy_above_the_free_gas's_eV": 0.08, "gas's_wavenumbers_per_cm": [160, 220, 310, 810, 2770], "gas's_bonds_Å": [1.289], "nearest_contacts_Å": "H···O 2.03, H···O 2.20, H···O 2.32, H···Si 2.45, H···Si 2.57, Cl···O 2.59", "gas's_Bader_charge": 0.01, "from_its_centre_to_the_untouched_film's_nearest_atom_Å": 1.39, "film's_largest_move_Å": "O 1.20", "film's_strain_energy_eV": 2.05, "film's_bonds_changed": "none", "gas's_atoms_from_its_centre_Å": "Cl -0.01 -0.02 0.02; H 0.27 0.87 -0.87", "film's_atoms_within_4_Å_of_that_centre": "O -1.71 0.27 -1.92; O 2.09 0.24 1.52; Si -1.52 -1.36 -1.70; O -0.45 -1.74 2.05; O -1.37 -2.35 -0.34; O 0.32 2.46 1.47; Si 2.78 -0.76 0.43; Si 1.83 1.85 1.40; Si -1.94 1.79 -1.42; O -0.57 2.68 -1.21; O 2.08 -2.20 0.13; O 3.01 -0.04 -1.00; O -0.31 -1.70 -2.69; O -2.75 1.73 -0.02; O 2.33 2.27 -0.10; O 1.51 1.36 -2.61; Si -1.19 -2.90 1.17; Si 2.69 1.47 -1.48; O -3.91 -0.66 -0.04"}}, "barrier_to_diffusion_eV": {"r²SCAN+rVV10": 2.87, "rev-vdW-DF2": 2.65, "PBE0-D3(BJ)": 2.86, "r²SCAN": 2.88}, "the_step_across_that_top_in_r²SCAN+rVV10": {"gas's_move_Å": 3.7, "film's_largest_move_Å": 1.2, "smallest_ring_found_that_the_gas_passes_through": "Si₁₁O₁₁", "top_above_the_minima_on_its_two_sides,_at_the_relaxations'_settings_eV": [2.63, 0.09]}}, "cell 2": {"search": "The potential tried 71 windows and relaxed 31 hops among 51 sites, in 23,375 force calls. The path repeats after 11.6 Å. DFT was run at 3 of its 10 tops, and at 2 of rival paths.", "highest_top": {"energy_above_the_free_gas_eV": {"r²SCAN+rVV10": 1.66, "rev-vdW-DF2": 1.83, "PBE0-D3(BJ)": 1.65, "r²SCAN": 1.96}, "r²SCAN+rVV10": {"it_is": "a converged saddle", "zero-point_energy_above_the_free_gas's_eV": 0.08, "gas's_wavenumbers_per_cm": [180, 270, 330, 640, 2790], "gas's_bonds_Å": [1.287], "nearest_contacts_Å": "H···O 1.97, H···O 2.35, H···O 2.59, H···Si 2.66, Cl···O 2.69, Cl···O 2.86", "gas's_Bader_charge": 0.01, "from_its_centre_to_the_untouched_film's_nearest_atom_Å": 2.08, "film's_largest_move_Å": "O 0.58", "film's_strain_energy_eV": 1.0, "film's_bonds_changed": "none", "gas's_atoms_from_its_centre_Å": "Cl 0.02 0.01 -0.03; H -0.82 -0.33 0.89", "film's_atoms_within_4_Å_of_that_centre": "O 0.34 -2.35 1.10; O -2.21 1.37 -0.49; O 2.58 -0.82 0.14; O 0.05 2.13 -1.94; Si -1.11 2.52 -0.87; Si 1.95 -2.06 0.94; O -0.09 3.04 0.26; O 2.34 0.86 -1.87; O -2.47 -0.05 1.92; Si -3.10 1.03 0.80; Si 1.69 2.32 -1.86; Si 3.30 -0.20 -1.15; O 0.66 2.43 2.64; Si -0.25 -3.09 2.42; O 2.49 -1.81 2.47"}}, "barrier_to_diffusion_eV": {"r²SCAN+rVV10": 2.1, "rev-vdW-DF2": 2.18, "PBE0-D3(BJ)": 2.04, "r²SCAN": 2.1}, "the_step_across_that_top_in_r²SCAN+rVV10": {"gas's_move_Å": 4.3, "film's_largest_move_Å": 0.4, "smallest_ring_found_that_the_gas_passes_through": "Si₁₀O₁₀", "top_above_the_minima_on_its_two_sides,_at_the_relaxations'_settings_eV": [2.12, 1.02]}}, "cell 3": {"search": "The potential tried 71 windows and relaxed 47 hops among 59 sites, in 33,810 force calls. The path repeats after 11.6 Å. DFT was run at 2 of its 9 tops, and at 1 of rival paths.", "highest_top": {"energy_above_the_free_gas_eV": {"r²SCAN+rVV10": 2.24, "rev-vdW-DF2": 2.31, "PBE0-D3(BJ)": 2.23, "r²SCAN": 2.56}, "r²SCAN+rVV10": {"it_is": "the highest of a few structures that were relaxed across the path, as no saddle converged near the proposed one", "zero-point_energy_above_the_free_gas's_eV": 0.08, "gas's_wavenumbers_per_cm": [250, 320, 660, 1020, 2030], "gas's_bonds_Å": [1.348], "nearest_contacts_Å": "H···O 1.51, Cl···Si 2.39, H···O 2.44, H···Si 2.45, H···O 2.47, Cl···O 2.49", "gas's_Bader_charge": -0.02, "from_its_centre_to_the_untouched_film's_nearest_atom_Å": 1.99, "film's_largest_move_Å": "O 0.65", "film's_strain_energy_eV": 1.73, "film's_bonds_changed": "none", "gas's_atoms_from_its_centre_Å": "Cl 0.01 0.01 -0.04; H -0.37 -0.20 1.24", "film's_atoms_within_4_Å_of_that_centre": "Si -0.11 -2.13 -1.10; O 0.17 -1.01 -2.31; O -0.75 -2.46 0.39; O 1.40 1.86 1.19; O -0.83 -0.94 2.47; O -0.58 2.73 -0.48; Si 0.01 2.67 1.04; O -1.77 0.98 -2.27; O -1.12 2.03 2.00; O 1.37 -2.73 -0.87; Si -0.55 -2.53 1.98; Si -1.16 2.48 -1.97; O -3.18 0.83 0.93; O 3.46 0.29 0.52; Si 3.00 1.66 1.25; Si 1.40 -0.75 -3.31; O -3.36 -1.67 0.29; O 1.92 0.79 -3.29; Si -2.72 1.89 2.07; O -0.93 -3.20 -2.09; O 0.12 2.70 -2.93"}}, "barrier_to_diffusion_eV": {"r²SCAN+rVV10": 2.24, "rev-vdW-DF2": 2.17, "PBE0-D3(BJ)": 2.18, "r²SCAN": 2.25}, "the_step_across_that_top_in_r²SCAN+rVV10": {"gas's_move_Å": 8.2, "film's_largest_move_Å": 0.7, "smallest_ring_found_that_the_gas_passes_through": "Si₉O₉", "top_above_the_minima_on_its_two_sides,_at_the_relaxations'_settings_eV": [0.81, 2.18]}}, "cell 4": {"search": "The potential tried 71 windows and relaxed 27 hops among 75 sites, in 25,636 force calls. The path repeats after 11.7 Å. DFT was run at 1 of its 7 tops, and at 2 of rival paths.", "highest_top": {"energy_above_the_free_gas_eV": {"r²SCAN+rVV10": 1.98, "rev-vdW-DF2": 2.17, "PBE0-D3(BJ)": 1.98, "r²SCAN": 2.29}, "r²SCAN+rVV10": {"it_is": "a converged saddle", "zero-point_energy_above_the_free_gas's_eV": 0.08, "gas's_wavenumbers_per_cm": [230, 310, 460, 800, 2500], "gas's_bonds_Å": [1.308], "nearest_contacts_Å": "H···O 1.71, H···O 2.10, H···Si 2.43, Cl···Si 2.57, Cl···O 2.60, Cl···O 2.68", "gas's_Bader_charge": -0.01, "from_its_centre_to_the_untouched_film's_nearest_atom_Å": 1.77, "film's_largest_move_Å": "O 1.01", "film's_strain_energy_eV": 1.25, "part_of_that_which_stays_once_the_film_is_relaxed_without_the_gas_eV": 0.08, "film's_bonds_changed": "none", "gas's_atoms_from_its_centre_Å": "Cl -0.02 0.01 -0.03; H 0.67 -0.33 1.03", "film's_atoms_within_4_Å_of_that_centre": "Si -0.21 2.37 0.95; O 0.69 -2.44 -0.56; O 0.79 1.53 2.00; O -1.71 1.08 -1.82; O -1.79 2.05 0.64; O 0.56 2.72 -0.44; O 1.10 -1.58 2.10; O -0.85 -1.29 -2.45; Si 0.58 -2.75 1.01; Si 0.48 -2.12 -2.14; Si -2.69 1.48 -0.59; O 2.20 1.35 -2.24; Si -1.66 -0.02 -2.99; O -0.94 -3.13 1.41; O -3.57 0.22 -0.07; Si 1.69 2.76 -1.59; O 1.81 -1.49 -2.80; Si 2.33 1.80 2.42; O 3.37 0.72 1.73"}}, "barrier_to_diffusion_eV": {"r²SCAN+rVV10": 2.25, "rev-vdW-DF2": 2.34, "PBE0-D3(BJ)": 2.21, "r²SCAN": 2.27}, "the_step_across_that_top_in_r²SCAN+rVV10": {"gas's_move_Å": 6.5, "film's_largest_move_Å": 0.6, "smallest_ring_found_that_the_gas_passes_through": "Si₈O₈", "top_above_the_minima_on_its_two_sides,_at_the_relaxations'_settings_eV": [0.78, 2.2]}}, "cell 5": {"search": "The potential tried 72 windows and relaxed 49 hops among 61 sites, in 36,076 force calls. The path repeats after 11.8 Å. DFT was run at 4 of its 8 tops, and at 2 of rival paths.", "highest_top": {"energy_above_the_free_gas_eV": {"r²SCAN+rVV10": 2.51, "rev-vdW-DF2": 2.48, "PBE0-D3(BJ)": 2.59, "r²SCAN": 2.86}, "r²SCAN+rVV10": {"it_is": "a converged saddle", "zero-point_energy_above_the_free_gas's_eV": 0.08, "gas's_wavenumbers_per_cm": [230, 310, 540, 830, 2420], "gas's_bonds_Å": [1.308], "nearest_contacts_Å": "H···O 1.53, H···Si 2.42, H···O 2.43, H···Si 2.49, Cl···O 2.59, H···O 2.67", "gas's_Bader_charge": -0.04, "from_its_centre_to_the_untouched_film's_nearest_atom_Å": 1.89, "film's_largest_move_Å": "O 0.74", "film's_strain_energy_eV": 1.43, "film's_bonds_changed": "none", "gas's_atoms_from_its_centre_Å": "Cl -0.02 -0.02 -0.02; H 0.69 0.82 0.68", "film's_atoms_within_4_Å_of_that_centre": "O -1.05 -2.26 0.81; O -0.11 2.45 -0.93; O 1.81 1.86 0.78; O -1.99 -1.02 -1.58; O 1.49 -1.48 1.79; Si 0.02 -2.10 2.04; O -2.53 1.61 0.12; Si -1.69 2.24 -1.11; Si -1.89 -2.30 -0.58; O 0.25 -0.41 -3.03; Si -1.36 -0.15 -2.80; O 3.11 -0.52 -0.01; Si 1.15 3.03 -0.18; O -1.79 1.35 -2.44; Si 2.62 -1.89 0.74; Si 3.19 0.95 0.69; O -0.45 -1.11 3.25; O 1.95 -2.93 -0.28; O -1.33 -3.35 -1.67; O 1.40 0.90 3.62"}}, "barrier_to_diffusion_eV": {"r²SCAN+rVV10": 2.59, "rev-vdW-DF2": 2.4, "PBE0-D3(BJ)": 2.61, "r²SCAN": 2.61}, "the_step_across_that_top_in_r²SCAN+rVV10": {"gas's_move_Å": 4.3, "film's_largest_move_Å": 0.9, "smallest_ring_found_that_the_gas_passes_through": "Si₇O₇", "top_above_the_minima_on_its_two_sides,_at_the_relaxations'_settings_eV": [1.51, 1.44]}}}, "notes_on_the_results": {"doubts": ["The gas broke up or bonded to the film in 45 of the learned potential's 1244 relaxations to a site. Those runs are left out. Many starts force it into tight places, so that share isn't a likelihood. Such a reaction could hold it more tightly, or carry it through in another form. A path also has to go round any hop in which it reacts, which can make the barrier far higher."]}, "run_times": ["r²SCAN+rVV10 relaxation and vibrations of the free gas, in VASP (2 atoms): 303 s on 16 vCPUs (Intel Xeon).", "single points in r²SCAN+rVV10, then rev-vdW-DF2, then r²SCAN, then PBE0-D3(BJ), in VASP, 16 runs (2 to 122 atoms): 176 to 2,539 s each on 16 vCPUs (AMD EPYC, Intel Xeon).", "r²SCAN+rVV10 relaxation of the film alone, in VASP, 11 runs (120 atoms): 204 to 1,107 s each on 16 vCPUs (AMD EPYC, Intel Xeon).", "the search for sites and paths with the learned potential PET-MAD-S 1.6, 5 runs (122 atoms): 3,531 to 6,235 s each on 16 vCPUs (AMD EPYC, Intel Xeon).", "r²SCAN+rVV10 relaxation of the gas at a site, in VASP, 13 runs (122 atoms): 140 to 259 s each on 16 vCPUs (AMD EPYC, Intel Xeon).", "r²SCAN+rVV10 search for the saddle at a top, in VASP, 27 runs (122 atoms): 304 to 1,044 s each on 16 vCPUs (AMD EPYC, Intel Xeon).", "r²SCAN+rVV10 relaxations from both sides of the highest top, in VASP, 7 runs (122 atoms): 1,501 to 3,923 s each on 16 vCPUs (AMD EPYC, Intel Xeon).", "single points in r²SCAN+rVV10, in VASP, 10 runs (120 atoms): 221 to 394 s each on 16 vCPUs (AMD EPYC, Intel Xeon).", "r²SCAN+rVV10 vibrations of the gas in the held film, in VASP, 10 runs (122 atoms): 749 to 1,269 s each on 16 vCPUs (AMD EPYC, Intel Xeon)."]}